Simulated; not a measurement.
{"title": "HCl breaking the Si–Si dimer bond of (*Ge)(*Si)(*SiCl)SiCl, on Si(100)-(2×1), with one Cl on each dimer atom", "sort": "cleavage of a dimer bond", "process": "chemical etching, by neutral molecules or atoms in a vacuum, with no ions, light or solvent", "equation": "(*Ge)(*Si)(*SiCl)SiCl + HCl(g) → (*Ge)(*Si)SiCl₂ + *SiHCl", "notation": "A star marks an atom that is bound to the rest of the solid, a dot a dangling bond, and (g) one molecule or atom in the gas.", "surface": "Si(100)-(2×1), with one Cl on each dimer atom. Ge took the place of one of the Si atoms that bind the reacting atom to the solid.", "molecules": ["HCl, hydrogen chloride"], "series": [{"series": "A molecule breaks one of a surface atom's bonds (the proton's relay: none; the surface: Si(100)-(2×1), with one Cl on each dimer atom; the site: 1; the bond: to *SiCl (a dimer bond); the atom's end groups: Cl; the atom's bonds to the solid: 3; the atom's replaced neighbours: 1 Ge)", "what_changes": "the etchant", "here": "HCl"}, {"series": "A molecule breaks one of a surface atom's bonds (the etchant: HCl; the proton's relay: none; the surface: Si(100)-(2×1), with one Cl on each dimer atom; the site: 1; the atom's end groups: Cl; the atom's bonds to the solid: 3; the atom's replaced neighbours: 1 Ge; the kind of bond: one to the solid)", "what_changes": "the bond", "here": "to *SiCl (a dimer bond)"}, {"series": "A molecule breaks one of a surface atom's bonds (the etchant: HCl; the proton's relay: none; the surface: Si(100)-(2×1), with one Cl on each dimer atom; the site: 1; the atom's end groups: Cl; the atom's bonds to the solid: 3; the kind of bond: one to the solid)", "what_changes": "the atom's replaced neighbours, and where an atom has unlike bonds the one that breaks", "here": "1 Ge, bond to *SiCl (a dimer bond)"}, {"series": "A molecule breaks one of a surface atom's bonds (the etchant: HCl; the proton's relay: none; the surface: Si(100)-(2×1), with one Cl on each dimer atom; the site: 1; the atom's end groups at first: Cl; the atom's replaced neighbours: 1 Ge; the kind of bond: one to the solid; the earlier steps' gas: Cl₂)", "what_changes": "the number of earlier steps on that atom, and where an atom has unlike bonds the one that breaks", "here": "0, (*Ge)(*Si)(*SiCl)SiCl, bond to *SiCl (a dimer bond)"}, {"series": "A molecule breaks one of a surface atom's bonds (the etchant: HX; the proton's relay: none; the surface: Si(100)-(2×1), with one X on each dimer atom; the site: 1; the bond: to *SiX (a dimer bond); the atom's end groups: X; the atom's bonds to the solid: 3; the atom's replaced neighbours: 1 Ge)", "what_changes": "the halogen X", "here": "Cl"}], "method": {"slab": "The slab was cut from the bulk crystal, with 7 atomic layers and an H-capped back. The lowest 2 layers and their H are held. For this record DFT relaxed all but the 32 held atoms of the slab's 80 (GeSi₅₅H₁₆Cl₈), in a periodic cell of 10.87 by 10.87 Å at 90° (1.18 nm²) that is 27.5 Å high.", "dft": "Plane-wave PAW DFT, with a cutoff of 510 eV (around which the plane waves fade out), a 2×2 mesh of k-points shifted from Γ by 0.5 and 0.5 of a step, Gaussian smearing of 0.01 eV and a dipole correction. Each gas is one molecule in a box, at the same cutoff. Structures were converged on r²SCAN+rVV10's own forces, to 0.03 eV/Å unless a doubt says otherwise, by our optimiser, in which a learned potential only chooses the next point. Each energy is then a single point with a search for lower electronic states, magnetic ones included. The values in HSE06-D3(BJ), rev-vdW-DF2, RPBE and ωB97M-V are such single points on r²SCAN+rVV10's structures, and not those methods' own minima or saddles. RPBE has no dispersion term, so can put a state that dispersion binds, as it does a large adsorbed molecule, far too high.", "search": "Paths were searched with the potential PET-MAD (PET-MAD-S 1.6, learned from r²SCAN without spin), with D3(BJ) added. From 1 choice of reacting atoms it relaxed 98 poses with the bonds half made, tried to climb from 4 of them to saddles, and drove the bonds from 10 other starts, and found 11 paths, repeats included. 5 of the lowest paths were then tried in DFT. The record gives one that runs downhill from the gas if there is one, and otherwise the lowest, preferring those without side reactions. Each saddle has a negative curvature in DFT, and was followed down on both sides. A lower path, or another reaction altogether, may exist. Any barrier between the gas and the path's start wasn't searched for in DFT. Beside those counts, a second search from 25 new starts, with another learned potential, offered DFT two further paths. The path that is given came from it.", "zero_point_terms": "They are harmonic, from the vibrations of 10 atoms at and around the reacting bonds, with all the others held.", "warnings": "The optimiser's points go through the program's interface for dynamics, which can warn of a trajectory's energy whenever the search jumps to an unrelated structure. A real change of electronic state at a given structure shows against its single point, and is then listed as a doubt."}, "known_errors": ["Where 17 saddles from the same search were set against experiments, mostly for small molecules on silicon and metals, r²SCAN+rVV10's energy from the gas was off by 0.38 eV on average (70% of their mean size), and too low in 16. Against seven measured activation energies of eliminations from silanes, halodisilanes and germanes in the gas, r²SCAN+rVV10 with zero-point terms was off by 0.18 eV on average (8%), and missed our mark on the changes between like reactions (0.28 eV off, or about 100% of their mean size). On those molecules ωB97M-V (7%) and CCSD(T) (5%) met our marks. The highest step of one atom's removal didn't predict the measured activation energies of eight whole etches of Si and SiO₂, and missed our mark. Three of those, all by halogens or their atoms, had a stage for which no path to a stable product was found, and the other five were off by 0.8 eV on average (about 80%).", "In a random 44 steps with a whole barrier, a harder search from another seed moved that by a mean 0.04 eV (3%), and lowered no highest saddle by over 0.05 eV, but in two it found only a barrier 0.3 or 0.5 eV (5 or 48%) higher. Of eight with a partial or stray path, it lowered one by 1.05 eV (75% of those barriers' mean). Of 11 with no barrier, it gave a saddle in one. ", "Energies are electronic ones, extrapolated to no smearing, with no zero-point, thermal or entropy terms and no spin–orbit coupling. They hold for this slab and coverage, and the slab's size wasn't varied for this case."], "doubts": ["Some of these results are doubtful; see the notes after them."], "reacting_bonds": {"mechanism_searched": "The reacting Si atom gains Cl, and the Si atom from which it parts gains H.", "site_and_mechanism": "directly", "bonds_to_form": ["Si49–Cl81", "Si52–H82"], "bonds_to_break": ["Cl81–H82", "Si49–Si52"]}, "outcome": "One saddle was found on the path.", "values": [{"quantity": "barrier", "definition": "The energy of the saddle less that of the path's start.", "eV": {"r²SCAN+rVV10": 1.68, "HSE06-D3(BJ)": 1.84, "rev-vdW-DF2": 1.59, "RPBE": 2.28, "ωB97M-V": 1.9}, "agreement": "The slab's 4 methods with dispersion span 0.31 eV, or 18% of r²SCAN+rVV10's value.", "zero_point_term_to_add_eV": {"r²SCAN+rVV10": -0.04}}, {"quantity": "saddle's energy from the gas", "definition": "The energy of the saddle less that of the reactants apart. It's negative where the saddle lies below the gas's level.", "eV": {"r²SCAN+rVV10": 1.53, "HSE06-D3(BJ)": 1.67, "rev-vdW-DF2": 1.45, "RPBE": 2.33, "ωB97M-V": 1.75}, "agreement": "The slab's 4 methods with dispersion agree on the sign, and span 0.30 eV, or 20% of r²SCAN+rVV10's value. RPBE, without dispersion, has the same sign as r²SCAN+rVV10.", "zero_point_term_to_add_eV": {"r²SCAN+rVV10": -0.02}}, {"quantity": "reverse barrier", "definition": "The energy of the saddle less that of the path's end.", "eV": {"r²SCAN+rVV10": 1.65, "HSE06-D3(BJ)": 1.79, "rev-vdW-DF2": 1.51, "RPBE": 1.51, "ωB97M-V": 1.97}, "agreement": "The slab's 4 methods with dispersion span 0.46 eV, or 28% of r²SCAN+rVV10's value.", "zero_point_term_to_add_eV": {"r²SCAN+rVV10": -0.09}}, {"quantity": "largest rise", "definition": "Each method's own largest rise from one state to a later one, between the reactants and the products, among the states that it calculated. In r²SCAN+rVV10 it's from the path's start to the saddle.", "eV": {"r²SCAN+rVV10": 1.68, "HSE06-D3(BJ)": 1.84, "rev-vdW-DF2": 1.59, "RPBE": 2.33, "ωB97M-V": 1.9}, "agreement": "The slab's 4 methods with dispersion span 0.31 eV, or 18% of r²SCAN+rVV10's value.", "zero_point_term_to_add_eV": {"r²SCAN+rVV10": -0.04}}, {"quantity": "adsorption energy", "definition": "The energy of the path's start less that of the reactants apart. It's negative where the gas binds, before it reacts. Only places near the reacting sites were searched.", "eV": {"r²SCAN+rVV10": -0.15, "HSE06-D3(BJ)": -0.17, "rev-vdW-DF2": -0.14, "RPBE": 0.05, "ωB97M-V": -0.15}, "agreement": "The slab's 4 methods with dispersion agree on the sign, and span 0.03 eV, or 20% of r²SCAN+rVV10's value. RPBE, without dispersion, has the opposite sign to r²SCAN+rVV10.", "zero_point_term_to_add_eV": {"r²SCAN+rVV10": 0.02}}, {"quantity": "reaction energy", "definition": "The energy of the path's end less that of the reactants apart. It's negative where the step releases energy. The product is the minimum in which this path ends, and may not be the lowest.", "eV": {"r²SCAN+rVV10": -0.12, "HSE06-D3(BJ)": -0.12, "rev-vdW-DF2": -0.05, "RPBE": 0.82, "ωB97M-V": -0.22}, "agreement": "The slab's 4 methods with dispersion agree on the sign, and span 0.17 eV, or 142% of r²SCAN+rVV10's value. RPBE, without dispersion, has the opposite sign to r²SCAN+rVV10.", "zero_point_term_to_add_eV": {"r²SCAN+rVV10": 0.07}}, {"quantity": "reaction energy to the lowest product found", "definition": "The same equation's energy, to the lowest product found, which was built from another form of it by exchanging the places of unlike groups on one or two atoms, and relaxed by DFT. No path to that product was calculated. This case's series take this value. Its route or site: directly. In it Si49 is bonded to Cl81, Cl73, Si41 and Ge48; Si52 is bonded to H82, Cl76, Si43 and Si44; Cl81 is bonded to Si49; H82 is bonded to Si52.", "eV": {"r²SCAN+rVV10": -0.36, "HSE06-D3(BJ)": -0.34, "rev-vdW-DF2": -0.26, "RPBE": 0.68, "ωB97M-V": -0.52}, "agreement": "The slab's 4 methods with dispersion agree on the sign, and span 0.26 eV, or 72% of r²SCAN+rVV10's value. RPBE, without dispersion, has the opposite sign to r²SCAN+rVV10."}], "rate_constants": {"about": "log₁₀ of rates in s⁻¹ over one saddle at one site, by harmonic transition-state theory. Each takes its method's energies, and r²SCAN+rVV10's quantum vibrations of the atoms that the zero-point terms cover, with those under 50 cm⁻¹ raised to that. The spread is that of the methods with dispersion. It isn't the whole error, since tunnelling, other paths, anharmonic motion and the other atoms' entropy are left out. None is given where a barrier is too low for the theory, or from a molecule that the method binds by under 3kT. They haven't been checked against measurements, and aren't rates of growth or etching.", "tables": [{"of": "From the gas over the saddle. It's for a free site and an ideal gas at 1 Torr, and holds while adsorbed molecules mostly desorb again. None is given where they would mostly fill the site.", "rates": [{"celsius": 25, "log10_per_second": {"r²SCAN+rVV10": -22.9, "HSE06-D3(BJ)": -25.4, "rev-vdW-DF2": -21.7, "RPBE": -36.5, "ωB97M-V": -26.6}, "spread_in_decades": 4.9}, {"celsius": 250, "log10_per_second": {"r²SCAN+rVV10": -12.0, "HSE06-D3(BJ)": -13.4, "rev-vdW-DF2": -11.3, "RPBE": -19.7, "ωB97M-V": -14.1}, "spread_in_decades": 2.8}, {"celsius": 600, "log10_per_second": {"r²SCAN+rVV10": -6.1, "HSE06-D3(BJ)": -6.9, "rev-vdW-DF2": -5.6, "RPBE": -10.7, "ωB97M-V": -7.3}, "spread_in_decades": 1.7}]}, {"of": "From the path's start over the saddle. The molecule can desorb instead, so this doesn't rank gases by how readily they react.", "rates": [{"celsius": 25, "log10_per_second": {"r²SCAN+rVV10": -16.8, "HSE06-D3(BJ)": -19.4, "rev-vdW-DF2": -15.3, "RPBE": null, "ωB97M-V": -20.4}, "spread_in_decades": 5.1}, {"celsius": 250, "log10_per_second": {"r²SCAN+rVV10": null, "HSE06-D3(BJ)": -6.6, "rev-vdW-DF2": null, "RPBE": null, "ωB97M-V": null}}]}, {"of": "Backwards from the path's end over the saddle.", "rates": [{"celsius": 25, "log10_per_second": {"r²SCAN+rVV10": -13.6, "HSE06-D3(BJ)": -16.0, "rev-vdW-DF2": -11.3, "RPBE": -11.3, "ωB97M-V": -19.1}, "spread_in_decades": 7.8}, {"celsius": 250, "log10_per_second": {"r²SCAN+rVV10": -2.1, "HSE06-D3(BJ)": -3.5, "rev-vdW-DF2": -0.8, "RPBE": -0.8, "ωB97M-V": -5.2}, "spread_in_decades": 4.4}, {"celsius": 600, "log10_per_second": {"r²SCAN+rVV10": 4.1, "HSE06-D3(BJ)": 3.2, "rev-vdW-DF2": 4.9, "RPBE": 4.9, "ωB97M-V": 2.2}, "spread_in_decades": 2.7}]}]}, "states": {"about": "All of these are r²SCAN+rVV10's, unless a key names another method. An atom's number is its place in the cell, and a bonded neighbour is any atom within about 1.3 times the sum of the covalent radii, which at a saddle can be a mere contact. Energies count from the surface before the step, with any arriving gas far away. An imaginary wavenumber is from DFT's curvature along a direction that the optimiser's model gave, so its size is a lower limit. Stiff vibrations are the harmonic ones above 1300 cm⁻¹, of the atoms around the reacting bonds alone. Bader's charges are left out where their basins were doubtful, and on a slab with covalent bonds between like atoms, where their signs can mislead. Löwdin's are on another scale, and are too positive by the electrons that their orbitals miss, as their mean shows. A slab's gap and edges are those of the whole thin slab at its k-points, surface states and underside included, so they aren't the material's own. Those points omit Γ, so they can overstate even the slab's gap, and serve only to compare states. Where a molecule has no bound empty level, its LUMO is a state of its box. The dipole is the whole cell's, and is positive where its positive end is on top.", "in_order": [{"state": "the surface before the step", "is": "a minimum", "lengths_Å": {"Si49–Si52": 2.42}, "bonded_neighbours_Å": {"Si49": "Cl73 2.06, Si41 2.35, Si52 2.42, Ge48 2.39", "Si52": "Cl76 2.06, Si44 2.35, Si43 2.36, Si49 2.42"}, "loewdin_charges_e": {"Si49": 0.4, "Si52": 0.37, "mean of all atoms": 0.04}, "gap_eV": {"r²SCAN+rVV10": 1.5, "HSE06-D3(BJ)": 1.95}, "band_edges_from_the_vacuum_eV": {"r²SCAN+rVV10": {"highest_filled": -6.19, "lowest_empty": -4.69}, "HSE06-D3(BJ)": {"highest_filled": -6.53, "lowest_empty": -4.58}}, "dipole_e_Å": -0.65}, {"state": "the arriving gas", "is": "a molecule of HCl", "lengths_Å": {"Cl81–H82": 1.28}, "stiff_vibrations_per_cm": [2972], "bonded_neighbours_Å": {"Cl81": "H82 1.28", "H82": "Cl81 1.28"}, "loewdin_charges_e": {"Cl81": -0.19, "H82": 0.28, "mean of all atoms": 0.05}, "homo_lumo_gap_eV": {"r²SCAN+rVV10": 7.77, "HSE06-D3(BJ)": 8.29}}, {"state": "the path's start", "is": "a minimum", "energy_eV": -0.15, "lengths_Å": {"Si49–Cl81": 5.23, "Si52–H82": 4.03, "Cl81–H82": 1.28, "Si49–Si52": 2.41}, "stiff_vibrations_per_cm": [2910], "bonded_neighbours_Å": {"Si49": "Cl73 2.06, Si41 2.35, Si52 2.41, Ge48 2.39", "Si52": "Cl76 2.06, Si44 2.35, Si43 2.36, Si49 2.41", "Cl81": "H82 1.28", "H82": "Cl81 1.28"}, "loewdin_charges_e": {"Si49": 0.39, "Si52": 0.36, "Cl81": -0.2, "H82": 0.26, "mean of all atoms": 0.04}, "gap_eV": {"r²SCAN+rVV10": 1.5, "HSE06-D3(BJ)": 1.95}, "dipole_e_Å": -0.86}, {"state": "the saddle", "is": "a saddle", "energy_eV": 1.53, "lengths_Å": {"Si49–Cl81": 3.11, "Si52–H82": 1.75, "Cl81–H82": 1.81, "Si49–Si52": 2.93}, "angles_deg": {"H82–Cl81–Si49": 29, "Si52–Si49–Cl81": 62, "Cl81–H82–Si52": 122, "Si49–Si52–H82": 33}, "imaginary_wavenumber_per_cm": 695, "stiff_vibrations_per_cm": [1371], "bonded_neighbours_Å": {"Si49": "H82 1.75, Cl73 2.04, Si41 2.35, Si52 2.93, Ge48 2.37", "Si52": "H82 1.75, Cl76 2.04, Si43 2.34, Si44 2.35, Si49 2.93", "Cl81": "none", "H82": "Si49 1.75, Si52 1.75"}, "loewdin_charges_e": {"Si49": 0.55, "Si52": 0.52, "Cl81": -0.41, "H82": 0.03, "mean of all atoms": 0.04}, "gap_eV": {"r²SCAN+rVV10": 1.55, "HSE06-D3(BJ)": 2.01}, "dipole_e_Å": -0.79}, {"state": "the path's end", "is": "a minimum", "energy_eV": -0.12, "lengths_Å": {"Si49–Cl81": 2.06, "Si52–H82": 1.5, "Cl81–H82": 2.52, "Si49–Si52": 3.5}, "stiff_vibrations_per_cm": [2047], "bonded_neighbours_Å": {"Si49": "Cl81 2.06, Cl73 2.07, Si41 2.37, Ge48 2.41", "Si52": "H82 1.50, Cl76 2.04, Si43 2.32, Si44 2.33", "Cl81": "Si49 2.06", "H82": "Si52 1.50"}, "loewdin_charges_e": {"Si49": 0.67, "Si52": 0.53, "Cl81": -0.2, "H82": -0.14, "mean of all atoms": 0.04}, "gap_eV": {"r²SCAN+rVV10": 1.52, "HSE06-D3(BJ)": 1.97}, "dipole_e_Å": -0.65}]}, "structures": {"about": "Positions in Å of the reacting groups and the atoms that hold them, with the vacuum along +z. The minima and saddles are r²SCAN+rVV10's. The slab is periodic in its plane, so two bonded atoms may be printed a cell apart.", "the path's start": "Si41 4.15 6.74 13.73; Si43 4.01 1.42 13.73; Si44 6.74 4.14 13.72; Ge48 1.41 4.02 13.75; Si49 3.26 4.94 14.96; Si52 4.94 3.22 14.93; Cl73 2.79 5.42 16.91; Cl76 5.44 2.72 16.88; Cl81 5.46 5.38 19.68; H82 4.98 4.92 18.58", "the saddle": "Si41 4.18 6.77 13.80; Si43 3.96 1.39 13.68; Si44 6.77 4.17 13.79; Ge48 1.38 3.97 13.70; Si49 3.03 5.09 14.98; Si52 5.09 3.00 14.94; Cl73 2.09 5.64 16.70; Cl76 5.66 2.04 16.65; Cl81 5.42 5.37 16.95; H82 4.45 4.42 15.74", "the path's end": "Si41 4.16 6.73 13.77; Si43 4.01 1.31 13.68; Si44 6.83 4.14 13.68; Ge48 1.42 4.02 13.80; Si49 2.80 5.42 15.19; Si52 5.22 2.92 14.84; Cl73 1.43 6.84 15.85; Cl76 5.68 2.46 16.77; Cl81 3.40 4.84 17.08; H82 4.16 3.98 14.83"}, "notes_on_the_results": {"doubts": ["Another proposed path, which might be lower, came to nothing in DFT. It reacted in another way first."]}, "run_times": ["r²SCAN+rVV10 relaxation, with the learned potential PET-MAD choosing the steps, 5 runs (80 to 82 atoms): 46 to 97 s each on 16 vCPUs (AMD EPYC, AMD EPYC 9755, Intel Xeon).", "r²SCAN+rVV10 single point, with a search for lower electronic states, 8 runs (80 to 82 atoms): 74 to 130 s each on 16 vCPUs (AMD EPYC, AMD EPYC 9755, Intel Xeon).", "search for the step's paths with the learned potential PET-MAD and D3(BJ) (82 atoms): 507 s on 16 vCPUs (Intel Xeon).", "starts for a second search with the learned potential PET-MAD and D3(BJ) (82 atoms): 228 s on 8 vCPUs (AMD EPYC).", "searches for saddles and their ends with a learned potential, and not DFT (82 atoms): 76 s on one shared H100.", "single points on a second search's paths with the learned potential PET-MAD and D3(BJ) (82 atoms): 22 s on 4 vCPUs (AMD EPYC).", "r²SCAN+rVV10 relaxation of a molecule in the DFT code, with the learned potential PET-MAD choosing the steps (2 atoms): 11 s on 8 vCPUs (AMD EPYC).", "r²SCAN+rVV10 single point of a molecule in the DFT code, with a search for lower electronic states (2 atoms): 14 s on 8 vCPUs (AMD EPYC).", "r²SCAN+rVV10 search for saddles and their ends in the DFT code, with the learned potential PET-MAD choosing the steps (82 atoms): 1,994 s on 16 vCPUs (AMD EPYC).", "rev-vdW-DF2 single point, with a search for lower electronic states, 2 runs (80 to 82 atoms): 45 to 88 s each on 16 vCPUs (AMD EPYC, AMD EPYC 9755).", "RPBE single point, with a search for lower electronic states, 2 runs (80 to 82 atoms): 37 to 77 s each on 16 vCPUs (AMD EPYC, AMD EPYC 9755).", "HSE06-D3(BJ) single point, with a search for lower electronic states, 2 runs (80 to 82 atoms): 14 to 15 s each on one H100.", "ωB97M-V single point, with a search for lower electronic states (82 atoms): 35 s on one H100.", "rev-vdW-DF2 single point of a molecule in the DFT code, with a search for lower electronic states (2 atoms): 8 s on 8 vCPUs (AMD EPYC).", "RPBE single point of a molecule in the DFT code, with a search for lower electronic states (2 atoms): 5 s on 8 vCPUs (AMD EPYC).", "HSE06-D3(BJ) single point of a molecule in the DFT code, with a search for lower electronic states (2 atoms): 11 s on 8 vCPUs (AMD EPYC).", "ωB97M-V single point of a molecule in the DFT code, with a search for lower electronic states (2 atoms): 29 s on 8 vCPUs (AMD EPYC).", "ωB97M-V single point, with a search for lower electronic states (80 atoms): 32 s on one H200.", "rev-vdW-DF2 single points on 3 structures in the DFT code, with a search for lower electronic states (82 atoms): 375 s on 16 vCPUs (Intel Xeon).", "RPBE single points on 3 structures in the DFT code, with a search for lower electronic states (82 atoms): 123 s on 16 vCPUs (AMD EPYC).", "HSE06-D3(BJ) single points on 3 structures in the DFT code, with a search for lower electronic states (82 atoms): 61 s on one H200.", "ωB97M-V single points on 3 structures in the DFT code, with a search for lower electronic states (82 atoms): 94 s on one H200.", "r²SCAN+rVV10 force constants by finite differences in the DFT code, 4 runs (80 to 82 atoms): 347 to 593 s each on 16 vCPUs (AMD EPYC, Intel Xeon).", "r²SCAN+rVV10 force constants by finite differences in the DFT code (2 atoms): 21 s on 8 vCPUs (AMD EPYC)."]}